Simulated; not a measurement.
{"formula": "TlS2O6F2", "space_group": "P-3", "property": "magnetic ground state among collinear orders", "method": {"name": "r²SCAN+rVV10", "program": "dft", "known_error": "On insulators without a U in our tests, it told rightly whether a magnet has a net moment or is an antiferromagnet in 124 of 135, missed measured ordered moments by 0.4 μB on average, and gave an order to 9 of 22 that really have none. Its competing phases and elements may have used any of our builds. Put on one zero, their energies agreed within 0.13 meV per atom in nine of ten, but about one magnetic run in fifty ended in another state."}, "notes": ["The moments are spins alone, and a site's is that within a sphere whose radius is about 0.4 of its atom's shortest bond.", "The values with spin–orbit coupling rest on a further run, with no atom moved and the spins started along c. All the others leave it out."], "caution": "Some of these results are doubtful; see the notes after them.", "structure": {"cell": {"a": 5.242, "c": 7.159}, "sites": [["Tl", "1a", 0, 0, 0], ["S", "2d", "1/3", "2/3", 0.2485], ["O", "6g", 0.0535, 0.4101, 0.1999], ["F", "2d", "1/3", "2/3", 0.4665]], "relaxed_in": "r²SCAN+rVV10", "starting_structure": "a calculated one from the Alexandria database"}, "values": {"magnetic_order": "antiferromagnetic", "kind_of_order_is_decided_in_this_method": false, "net_moment_μB_per_formula_unit": 0.0, "site_moments_μB": {"Tl": [0.27, -0.27], "O": [0.06, -0.06]}, "with_spin_orbit": {"sizes_of_spin_moments_μB": {"Tl": 0.27}}, "without_it_on_the_same_k_points": {"sizes_of_spin_moments_μB": {"Tl": 0.27}}, "list_of_orders": [{"order": "the ground state's order (spins opposed in none of the Tl–Tl pairs at 5.24 Å and all at 7.16 Å)", "energy_meV_per_magnetic_atom": -0.8}, {"order": "parallel spins", "energy_meV_per_magnetic_atom": 0}, {"order": "spins opposed in 2/3 of the Tl–Tl pairs at 5.24 Å and all at 7.16 Å", "energy_meV_per_magnetic_atom": 2.7}, {"order": "spins opposed in 2/3 of the Tl–Tl pairs at 5.24 Å and none at 7.16 Å", "energy_meV_per_magnetic_atom": 3.1}]}, "ground_state": {"method": "r²SCAN+rVV10", "program": "dft", "energy_above_hull_meV_per_atom": 52}, "notes_on_the_results": {"notes": ["By their coarse meshes of k-points, the list's energies can be several meV off.", "The crystal's relaxation moved far from the starting structure.", "The magnetic order is undecided, since the lowest states are too close to rank with confidence. One of them has a net moment of 1.0 μB per formula unit, and the values are for another. Spins are parallel out to 5.24 Å, and opposed in all of the Tl–Tl pairs at 7.16 Å and in all at 8.87 Å. The spins form alternating (001) layers, 7.2 Å apart.", "This is the lowest state found from nine collinear starts. The list's distances and energies, per Tl, are from rougher runs with fewer k-points, on the structure relaxed from parallel spins. With the full k-points, and relaxed only where that promised a gain, this state lies 0.8 meV per Tl below parallel spins. Relaxing this order promised next to no gain, so its structure is the one to which the parallel start relaxed. The gap depends on the order: in r²SCAN+rVV10 and on the same k-points, another state, with a net moment of 1.0 μB per formula unit, has a gap that is 0.11 eV narrower. The list leaves out the state without moments, which lies at +133.", "Where a spin is spread over several atoms, as here, the gap in r²SCAN+rVV10 was typically about half of HSE06's in our tests.", "By the formula's charges, its Tl has a partly filled s shell, so in the real crystal those ions may split into two valences, and have no moments. In our tests the lowest forms of BaBiO₃, SrBiO₃ and BiO₂ had two Bi sites and no moments."]}}